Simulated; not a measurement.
{"formula": "Ca3Zn2Sb4", "space_group": "C2/m", "property": "Bader charges", "method": {"name": "r²SCAN+rVV10, with Bader's analysis of the density", "program": "our DFT code", "known_error": "In our tests on over 100 crystals, our DFT code's and VASP's mean charges of an element differed by 0.01 e in the median, and by about 0.3 e at most, in perchlorates, where our DFT code's match a calculation with all the electrons."}, "notes": ["Sites are numbered by element in the order of the structure's list, and are given only where an element's atoms differ by 0.05 e or more.", "A Bader charge is not an oxidation state: in a salt it's usually smaller, and in an alloy it also counts how the atoms share the space.", "Our own script averages the atoms' charges, and gives any maximum of the density on a bond between two like atoms of a non-metal or metalloid to those atoms.", "Electrons between the atoms, as in an electride, count as an atom's unless the density has a maximum there.", "The values leave out spin–orbit coupling."], "values": {"mean_charges_e": {"Ca": 1.4, "Zn": 0.19, "Sb": -1.15}, "charges_of_unlike_sites_e": {"Ca1": 1.36, "Ca2": 1.42}, "mean_basin_volumes_Å3": {"Ca": 14.8, "Zn": 17.8, "Sb": 39.7}}, "structure": {"cell": {"a": 16.344, "b": 4.442, "c": 7.147, "beta": 113.07}, "sites": [["Ca", "2a", 0, 0, 0], ["Ca", "4i", 0.1389, 0, 0.592], ["Zn", "4i", 0.3279, 0, 0.0231], ["Sb", "4i", 0.209, 0, 0.2153], ["Sb", "4i", 0.5008, 0, 0.6988]], "relaxed_in": "r²SCAN+rVV10", "starting_structure": "a calculated one from the Alexandria database"}, "ground_state": {"method": "r²SCAN+rVV10", "program": "our DFT code", "energy_above_hull_meV_per_atom": 22, "magnetic_order": "none"}, "run_times": {"this_property": ["Our DFT code, r²SCAN+rVV10 single point with Bader charges (9 atoms, 384 k-points): 18 s on 16 vCPUs (AMD EPYC)."]}}